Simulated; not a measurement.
{"step": "Ta(CH3)(NH)Cl2* + H* → Ta(NH)Cl2* + CH4*", "face": "ε-TaN(10-11)", "about": "Part of a network of reactions for the thermal atomic layer deposition of TaN on itself. The slab was cut from the crystal at rev-vdW-DF2's lattice (a = 5.210, c = 2.913 Å), and is 9.2 Å thick, with its lowest 58% of atoms held and N outermost. In rev-vdW-DF2 it had the lowest surface energy of 12 endings with the film's own formula, of 4 low-index faces that aren't polar, each in its smallest cell. In rev-vdW-DF2's tests of this slab with Cl, CO and an adatom, a finer k-mesh than the energies' moved an energy of adsorption by up to 0.02 eV (0.7%), a wider cell (where the site was the same) by 0.006 eV (0.3%), and more held layers by 0.03 eV (1.1%), where the percentages are of those energies' mean size. Vibrations are taken on a rigid slab, so by the reduced mass the stretch of a bond to one of its N, other than H's, can be a quarter or more too low. The film is taken to be this form of the crystal, though it may grow in another, or be amorphous.", "method": "Plane-wave PAW DFT in our DFT code. rev-vdW-DF2 made the structures and vibrations, from starts that learned potentials proposed, and r²SCAN+rVV10, optB88-vdW and RPBE are single points on those structures. optB88-vdW is close kin to rev-vdW-DF2, so their agreement shows little, and RPBE has no dispersion, so it binds large fragments too weakly. A star marks what is adsorbed. Each fragment is alone in its cell on a clean face, where a film that grows is crowded and rough. Energies are electronic, with no zero-point energy unless they say so. The slab is Ta48N48, with its lowest 56 atoms held, in a cell of 1.12 nm² by 27.5 Å, with a dipole correction. Its k-mesh is 2×2 shifted for structures and 3×3 shifted for energies, which are extrapolated from a Gaussian smearing of 0.2 eV. Each energy had a search for lower electronic states. rev-vdW-DF2's also tested for a magnet, and the other methods have spin only where it found one. Wavenumbers are with the slab held still, so by the reduced mass the stretch of a bond to one of its atoms is too low, by up to about half where that atom is much the lighter. Reactants and products are each at their lowest found, and apart, from runs that aren't among those timed here. Atoms count as bonded within 1.22 times the sum of their covalent radii plus 0.1 Å, and hollows of different stacking aren't told apart.", "search": "The learned potential PET-MAD began 18 scans and 40 guesses with the bonds half made, and refined the lowest, which it also tried at 24 other places. Another learned potential climbed from 32 copies of the lowest tops. A second search began from a low pose of Ta(CH3)(NH)Cl2* that DFT had relaxed. DFT tried 2 of the lowest paths, and a lower one may exist. Moves between sites and conformers are taken to be faster than the step. One calculator jumped between all these structures, which is the likely cause of any warning on its trajectory's energy.", "known_errors": ["Against 15 barriers of small molecules on Ru, Rh, Ir and NiAl, derived from measurements (three are those of functionals that match molecular beams, one of them RPBE), the mean absolute error was 0.41 eV (46% of the mean size) in rev-vdW-DF2, 0.50 (55%) in r²SCAN+rVV10, 0.35 (39%) in optB88-vdW and 0.16 (18%) in RPBE. On average rev-vdW-DF2 put the 7 from the gas 0.56 eV (77%) too low, the 5 splittings on the surface 0.29 eV (31%) too low and the 3 recombinations 0.28 eV (22%) too high. In rev-vdW-DF2, 29 differences between them of over 0.2 eV (0.87 on average) were 58% off, and 86% had the right sign. So rev-vdW-DF2 missed our pass mark (0.2 eV and 25%, with differences under 50% off and 85% right in sign). RPBE met it. Trends between faces are barely tested. No measured case had a halogen, a precursor or a large ligand, or was on Mo or a silicide.", "In all 26 whole reactions that were checked against tabulated enthalpies (of metal halides, carbonyls and RuO₄), all four methods put the way from the gaseous precursor to the film too far uphill, by a mean 1.6 to 1.9 eV a molecule (47% to 57% of the mean size). Their spread doesn't show this error, and how it's shared among the steps is unknown.", "A random 162 steps were searched again on PET-MAD alone, about three times as hard and from another seed. In rev-vdW-DF2 its top was over 0.1 eV lower (about 14% of a typical barrier) in 24, and that much higher in 11. Only 10 of the lower ones were converged saddles that lead to the products, and those were at most 0.5 eV lower.", "As a test of the program alone, VASP made r²SCAN+rVV10 single points on the same structures for 1099 steps of smaller fragments without spin. Its barriers differed from our DFT code's by a mean 0.004 eV (0.6% of their mean size), and by at most 0.03."], "outcome": "The top is a saddle that was converged on DFT's forces, with a negative curvature along its mode. DFT relaxations from its two sides gave the structures before and after it. Those could stop at 0.05 eV/Å, so either may be a shelf and no true minimum.", "top_above_the_reactants_eV": {"rev-vdW-DF2": 1.47, "r²SCAN+rVV10": 1.57, "optB88-vdW": 1.55, "RPBE": 1.5, "range": "0.10 eV, 7% of their mean size (0.10 eV without RPBE)"}, "reaction_energy_eV": {"rev-vdW-DF2": 0.28, "r²SCAN+rVV10": 0.32, "optB88-vdW": 0.29, "RPBE": 0.22, "range": "0.10 eV, 36% of their mean size (0.04 eV without RPBE)", "signs": "agree"}, "rates": {"about": "By transition-state theory, at kT/h over the highest in free energy of the top and the two sides, with no tunnelling, diffusion or count of equivalent paths. Where two fragments meet, a constant is per site, and is to be multiplied by both coverages. The adsorbate's atoms vibrate harmonically on a rigid slab, with imaginary modes and those under 50 cm⁻¹ raised to that, which understates the entropy of what is loosely bound.", "°C": [200, 300, 400], "forward": {"rev-vdW-DF2_zero_point_change_to_the_top_eV": -0.01, "rev-vdW-DF2_prefactor_over_the_top_at_300_°C_per_s": "7.6e+12", "log10_rate_constant_per_s": {"rev-vdW-DF2": [-2.7, 0.1, 2.0], "r²SCAN+rVV10": [-3.8, -0.8, 1.3], "optB88-vdW": [-3.5, -0.6, 1.4], "RPBE": [-3.0, -0.2, 1.8], "range": [1.1, 0.9, 0.7], "range_without_RPBE": [1.1, 0.9, 0.7]}}, "backward": {"rev-vdW-DF2_zero_point_change_to_the_top_eV": -0.08, "rev-vdW-DF2_prefactor_over_the_top_at_300_°C_per_s": "2.5e+11", "log10_rate_constant_per_s": {"rev-vdW-DF2": [-0.5, 1.6, 3.0], "r²SCAN+rVV10": [-1.1, 1.1, 2.6], "optB88-vdW": [-1.1, 1.0, 2.5], "RPBE": [-1.5, 0.8, 2.3], "range": [1.0, 0.8, 0.7], "range_without_RPBE": [0.6, 0.6, 0.5]}}}, "in_rev-vdW-DF2": {"apart": {"Ta(CH3)(NH)Cl2*": "Ta to 1 N and 4 Ta; Cl to 1 Ta; N to 2 Ta", "H*": "H to 2 Ta", "Ta(NH)Cl2*": "Ta to 1 N and 4 Ta; Cl to 1 Ta; N to 2 Ta", "CH4*": "C to 1 Ta; H to 1 Ta"}, "along_the_path": {"before": {"eV_against_the_top_on_the_structures_mesh": -0.75, "parting_Ta1–C2_Å": 2.17, "forming_C2–H10_Å": 2.4, "bonded": "Ta to 1 N and 4 Ta; Cl to 1 Ta; N to 2 Ta; H to 2 Ta"}, "top": {"eV_against_the_top_on_the_structures_mesh": 0.0, "parting_Ta1–C2_Å": 2.31, "forming_C2–H10_Å": 1.45, "bonded": "Ta to 1 N and 4 Ta; Cl to 1 Ta; N to 2 Ta"}, "after": {"eV_against_the_top_on_the_structures_mesh": -1.08, "parting_Ta1–C2_Å": 4.73, "forming_C2–H10_Å": 1.11, "bonded": "Ta to 1 N and 4 Ta; C to 1 Ta; Cl to 1 Ta; N to 2 Ta"}}, "at_the_top": {"bonds_to_the_slab_Å": {"Ta1–N(s)": [2.21], "Ta1–Ta(s)": [2.93, 3.02, 3.33, 3.4], "Cl7–Ta(s)": [2.49], "N8–Ta(s)": [2.14, 2.33]}, "own_bonds_Å": {"Ta1–C2": 2.31, "Ta1–Cl6": 2.39, "Ta1–Cl7": 2.48, "Ta1–N8": 2.05, "Ta1–H10": 1.87}, "bader_charge_e": -0.76, "bader_charges_e": {"Ta1": 1.83, "C2": -0.32, "Cl6": -0.6, "Cl7": -0.61, "N8": -1.42}, "work_function_eV": {"clean": 4.28, "with_it": 4.64}, "d_band_centre_of_the_bonded_atoms_when_clean_eV": 0.9, "largest_move_of_a_slab_atom_Å": 0.19, "wavenumbers_cm-1": "987i 60 72 95 106 127 132 146 225 228 268 289 293 315 426 505 552 570 784 843 896 1016 1196 1356 1386 1722 2893 2962 3066 3334", "structure_Å": "Ta1 0.00 0.00 1.45; C2 1.92 1.08 2.13; H3 1.62 1.94 2.74; H4 2.87 1.30 1.61; H5 2.12 0.21 2.79; Cl6 -0.65 0.44 3.70; Cl7 -0.97 -2.23 1.92; N8 -1.33 1.46 0.90; H9 -2.00 1.79 1.60; H10 1.31 1.16 0.82; Ta(s) 0.97 0.30 -1.30; Ta(s) -2.47 0.31 -0.76; Ta(s) -0.39 -2.27 -0.50; Ta(s) -0.35 2.78 -0.48; N(s) 1.30 -1.22 0.15"}}, "run_times": ["a search for a fragment's poses with the learned potential PET-MAD (105 atoms): 868 s on 16 vCPUs (AMD EPYC).", "a search for a step's saddles with the learned potential PET-MAD, 2 runs (106 atoms): 1,994 to 2,792 s each on 16 vCPUs (AMD EPYC, Intel Xeon).", "rev-vdW-DF2 search for a saddle and its ends in our DFT code, with the learned potential PET-MAD choosing the steps, 2 runs (106 atoms): 1,597 to 1,805 s each on 16 vCPUs (AMD EPYC, Intel Xeon).", "rev-vdW-DF2 relaxation of a slab in our DFT code (96 atoms): 72 s on 16 vCPUs (AMD EPYC).", "rev-vdW-DF2 single point on a slab in our DFT code, with a search for lower electronic states, 2 runs (96 atoms): 88 to 674 s each on 16 vCPUs (AMD EPYC, Intel Xeon).", "r²SCAN+rVV10 single point on a slab in our DFT code, with a search for lower electronic states, 2 runs (96 to 106 atoms): 280 to 294 s each on 16 vCPUs (AMD EPYC).", "optB88-vdW single point on a slab in our DFT code, with a search for lower electronic states, 2 runs (96 to 106 atoms): 127 to 150 s each on 16 vCPUs (AMD EPYC, Intel Xeon).", "RPBE single point on a slab in our DFT code, with a search for lower electronic states, 2 runs (96 to 106 atoms): 103 to 133 s each on 16 vCPUs (AMD EPYC, Intel Xeon).", "searches for saddles and their ends with a learned potential, and not DFT (106 atoms): 31 s on one shared H100.", "a run of our DFT code that needed more memory (106 atoms): 585 s on 16 vCPUs (AMD EPYC).", "rev-vdW-DF2 single point on a slab in our DFT code, with a search for lower electronic states (106 atoms): 1,055 s on 32 vCPUs (Intel Xeon).", "rev-vdW-DF2 force constants of an adsorbate by finite differences in our DFT code, 2 runs (106 atoms): 732 to 1,110 s each on 16 vCPUs (AMD EPYC)."]}